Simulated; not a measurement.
{"formula": "LaZn2P2", "space_group": "P-3m1", "property": "optical response and colour of a metal", "method": {"name": "r²SCAN", "program": "dft", "known_error": "In our tests on 21 metals, its reflectance near 633 nm missed the measured one by 4 percentage points in the median, but by 19 to 28 in copper, TiN and AuAl₂, and in an earlier test by 38 in VN."}, "notes": ["The spectrum is that of independent particles, without local fields or spin–orbit coupling. The free electrons' damping isn't calculated, but taken as 0.1 eV. The transitions between bands are smeared by 0.1 eV, and their lifetimes, which would smooth peaks and dips, are left out.", "A reflectance is a flat surface's at normal incidence, and the colour is that of its mirror reflection in daylight. They and ε are means over polarisations. The film is free-standing and has that mean ε, and the sunlight is AM1.5G. The sphere is far smaller than the wavelength, and a value for a range is a mean over photon energy. The dip is the lowest clear local minimum from 390 to 750 nm, and its place is only rough.", "r²SCAN misplaces the f levels of La, so the transitions from or to them are unreliable.", "The lowest plasmon is taken as the first energy at which ε₁ rises through zero with an ε₂ under 2, or under 5 if that zero is sharp. The strongest peak of energy loss can lie far higher. Over 8 eV ε₁ often grazes zero, so the plasmon can be many eV wide, and another zero could have counted. Its energy hasn't been tested against measurement."], "values": {"unscreened_plasma_energy_of_free_electrons_eV": 3.97, "least_unscreened_plasma_energy_over_polarisations_eV": 1.55, "polarisation_of_plasmon_and_onset": "across c", "lowest_plasmon_eV": 14.86, "interband_onset_eV": null, "reflectance_percent": {"450 nm": 41, "550 nm": 35, "633 nm": 31, "650 nm": 30}, "permittivity_at_633_nm": {"ε1": 8.8, "ε2": 6.1}, "dip_in_reflectance": {"wavelength_nm": 750, "reflectance_percent": 22}, "interband_ε2": {"0.5 eV": 3.3, "0.75 eV": 3.1, "1 eV": 3.1, "1.25 eV": 13, "1.5 eV": 9.6, "2 eV": 6.0, "3 eV": 14, "5 eV": 14}, "colour_CIELAB": {"L*": 65, "a*": 0, "b*": -7, "C*": 7}, "sunlight_absorbed_by_an_opaque_piece_percent": 58, "daylight_through_a_10_nm_film_percent": 44, "width_of_hyperbolic_range_eV": 0.65, "absorption_of_a_small_sphere_in_water_um2_per_um3": {"400 to 700 nm": 8.5, "700 to 1350 nm": 11}, "mean_interband_ε2_from_800_to_2500_nm": 6.8}, "structure": {"cell": {"a": 4.113, "c": 6.851}, "sites": [["La", "1a", 0, 0, 0], ["Zn", "2d", "1/3", "2/3", 0.3605], ["P", "2d", "1/3", "2/3", 0.7225]], "relaxed_in": "r²SCAN", "starting_structure": "a calculated one, made by putting other elements into a structure from the Materials Project or the Crystallography Open Database and relaxing it with the learned potential PET-OMat"}, "ground_state": {"method": "r²SCAN", "program": "dft", "energy_above_hull_meV_per_atom": 46, "magnetic_order": "none"}, "notes_on_the_results": {"notes": ["The free electrons' plasma energy is 3.97 eV (4.7 across c and 1.5 along c). The plasmon is given for light polarised across c, where the crystal conducts best. That polarisation's ε₁ first rises through zero at 1.14 eV, but with an ε₂ of 5.0 that is too damped to count as a plasmon. The lowest zero that is sharp, or has little loss, is the plasmon at 14.86 eV.", "Up to 8 eV, the mean ε₂ of the transitions between bands has local peaks of 17 at 1.4 eV, 16 at 3.2 eV and 16 at 4.8 eV. For light polarised across c, the ε₂ of the transitions between bands is already over 1 at 0.3 eV, the lowest energy that is looked at, so no onset is given. A clear window, in which it stays under 1 just above the plasmon, is looked for only where the plasmon lies under 5 eV.", "At 633 nm, depending on the polarisation, it reflects 28% across c and 36% along c, a contrast of 8 points.", "Between 0.5 and 5 eV, a small sphere of it in water absorbs with its most prominent peak at 1.06 eV, where its cross-section for each volume is 20 μm² per μm³ and ε is −3.8 + 3.9i for the polarisation that absorbs most. By 5 eV that cross-section has risen further, to 37. The sphere's plasmon needs ε₁ near −3.5 and a small ε₂.", "From 0.40 eV to 1.05 eV the crystal is hyperbolic: ε₁ is negative for one polarisation and positive for another, and in both larger in size than ε₂. The loss matters least at 0.64 eV, where ε is −39 + 12i across c and 14 + 4.2i along c. Its lower end is set by the positive ε₁, and just beyond it ε is 6.6 + 7.1i along c. Its upper end is set by the negative ε₁, and just beyond it ε is −3.8 + 3.9i across c."]}, "run_times": {"this_property": ["r²SCAN single point with independent-particle optics (5 atoms, 756 k-points, 65 bands, k·p interpolation between the k-points): 32 s on 4 vCPUs (AMD EPYC)."]}}